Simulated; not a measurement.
{"formula": "Au9Ga2Bi", "space_group": "P6/mmm", "property": "optical response and colour of a metal", "method": {"name": "r²SCAN", "program": "dft", "known_error": "In our tests on 21 metals, its reflectance near 633 nm missed the measured one by 4 percentage points in the median, but by 19 to 28 in copper, TiN and AuAl₂, and in an earlier test by 38 in VN."}, "notes": ["The spectrum is that of independent particles, without local fields or spin–orbit coupling. The free electrons' damping isn't calculated, but taken as 0.1 eV. The transitions between bands are smeared by 0.1 eV, and their lifetimes, which would smooth peaks and dips, are left out.", "A reflectance is a flat surface's at normal incidence, and the colour is that of its mirror reflection in daylight. They and ε are means over polarisations. The film is free-standing and has that mean ε, and the sunlight is AM1.5G. The sphere is far smaller than the wavelength, and a value for a range is a mean over photon energy.", "r²SCAN puts the filled d bands of Au too high, so any transitions from them begin too low, in a true metal by some tenths of an eV.", "The lowest plasmon is taken as the first energy at which ε₁ rises through zero with an ε₂ under 2, or under 5 if that zero is sharp. The strongest peak of energy loss can lie far higher. Over 8 eV ε₁ often grazes zero, so the plasmon can be many eV wide, and another zero could have counted. Its energy hasn't been tested against measurement."], "structure": {"cell": {"a": 8.885, "c": 3.251}, "sites": [["Au", "3f", 0.5, 0, 0], ["Au", "6m", 0.1847, 0.3694, 0.5], ["Ga", "2c", "1/3", "2/3", 0], ["Bi", "1a", 0, 0, 0]], "relaxed_in": "r²SCAN", "starting_structure": "a calculated one from the Alexandria database"}, "values": {"unscreened_plasma_energy_of_free_electrons_eV": 5.35, "polarisation_of_plasmon_and_onset": "none, as they are those of the mean ε", "lowest_plasmon_eV": 11.4, "interband_onset_eV": null, "reflectance_percent": {"450 nm": 64, "550 nm": 69, "633 nm": 75, "650 nm": 75}, "permittivity_at_633_nm": {"ε1": -20, "ε2": 21}, "interband_ε2": {"0.5 eV": 87, "0.75 eV": 69, "1 eV": 49, "1.25 eV": 44, "1.5 eV": 41, "2 eV": 20, "3 eV": 9.9, "5 eV": 5.4}, "plasmonic_quality_−ε1/ε2_at_633_nm": 0.92, "colour_CIELAB": {"L*": 87, "a*": 2, "b*": 5, "C*": 5}, "sunlight_absorbed_by_an_opaque_piece_percent": 28, "daylight_through_a_10_nm_film_percent": 22, "width_of_hyperbolic_range_eV": 0.0, "absorption_of_a_small_sphere_in_water_um2_per_um3": {"400 to 700 nm": 16, "700 to 1350 nm": 3.0}, "mean_interband_ε2_from_800_to_2500_nm": 57}, "ground_state": {"method": "r²SCAN", "program": "dft", "energy_above_hull_meV_per_atom": 65, "magnetic_order": "none"}, "notes_on_the_results": {"notes": ["The free electrons' plasma energy is 5.35 eV (5.3 across c and 5.4 along c). With the transitions between bands, the lowest plasmon lies at 11.40 eV, where the mean ε₁ rises through zero and ε₂, with the free electrons' part, is 1.8.", "The mean ε₂ of the transitions between bands is already over 1 at 0.3 eV, the lowest energy that is looked at, so no onset is given. A clear window, in which it stays under 1 just above the plasmon, is looked for only where the plasmon lies under 5 eV.", "The absorption of a small sphere of it in water has no strong, clear peak between 0.5 and 5 eV, but rises to 88 μm² per μm³ by 5 eV. The sphere's plasmon needs ε₁ near −3.5 and a small ε₂.", "From 6.51 eV to 7.03 eV, ε₁ is negative for one polarisation and positive for another, and that is the widest of several such stretches. But to count as hyperbolic it has to be larger in size than ε₂ in both, and no such range is 0.05 eV wide. Within that stretch it comes nearest at 6.68 eV, where ε is −0.78 + 4.8i across c and 0.23 + 4.0i along c."]}, "run_times": {"this_property": ["r²SCAN single point with independent-particle optics (12 atoms, 325 k-points, 173 bands, k·p interpolation between the k-points): 2.4 min on 4 vCPUs (Intel Xeon)."]}}